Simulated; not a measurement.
{"property": "core-level binding energies and their shifts (XPS)", "surface": "bare Pt(111)", "species": "MoO2Cl2 (dichlorodioxomolybdenum), adsorbed whole. Its Mo is bonded to 2 Pt of the surface; 2 of its Cl are each bonded to 1 Pt of the surface; 1 of its O is bonded to 1 Pt of the surface.", "structure_from": "r²SCAN+rVV10 in our DFT code relaxed it, after a search with a learned potential. It's the lowest structure found in which the adsorbate stays whole, and its reactions, which may lead lower, weren't searched for. In that functional it lies at -1.71 eV from the clean slab and the free adsorbate.", "series": ["Core levels after adsorption of compounds of Mo on bare Pt(111), changing the ligands", "Core levels after adsorption of MoO2Cl2 on the close-packed faces of bare metals, changing the metal"], "slab": "The slab was cut from the bulk crystal, with 4 atomic layers. The lowest 2 are held at the bulk's places. Here its cell has 64 Pt, Mo, 2 O and 2 Cl in all, on 1.07 nm², which makes 0.94 of the added species per nm².", "definition": "A binding energy is the energy that takes one electron out of that atom's core shell, with the other electrons relaxed and the nuclei held, as in the main line of an X-ray photoelectron spectrum (XPS). It counts from the Fermi level. For a shift from a gas, the clean face's work function is added. A shift is this line less the other, so that a positive one is a higher binding energy. Its initial-state part is the change in the depth of the shell's Kohn–Sham level without a hole, and its final-state part is the rest, which is negative where the hole is better screened. Satellites, multiplets and vibrations are left out.", "method": "Plane-wave PAW DFT in VASP 6.6.1, in r²SCAN, RPBE and PBEsol, all on that one structure, with a cutoff of 450 eV, real-space projectors, Gaussian smearing of 0.15 eV, a Γ-centred 3×3 mesh, and the Coulomb kernel cut off across the vacuum. The PAW files are Pt, Mo_sv, O and Cl_GW. Each energy is the difference of two self-consistent total energies, with and without the hole (ΔSCF). The hole is spherical and has no spin, and the rest of the core is frozen. The runs have no spin. The electron goes to the Fermi level. Our own classical correction, for a charge and its mirror image with the calculated dipole, takes out the repulsion of the hole's periodic images. Charges are Bader's, from critic2, and count the hole's own. They're only a rough guide to a shift, since a hole makes its atom's basin swell, and the border between two atoms of one element moves easily. So a species' gain of Bader electrons overstates what the hole draws from the slab, most of all where its atom is bonded to the surface. A bond here is a distance within about 0.4 Å of the sum of two covalent radii.", "scale": "The calculation gives only differences, so each functional is made to match one measured line of each element, which no shift depends on: Mo 3d5/2 at 227.9 eV from the Fermi level in molybdenum (as given by the X-Ray Data Booklet); Cl 2p3/2 at 207.39 eV in HCl gas (as given by Beach, 1985); O 1s at 539.9 eV in H2O gas (as given by Ozaki et al., 2016); Pt 4f7/2 at 71.07 eV from the Fermi level in platinum (as given by NIST Technical Note 1289).", "known_errors": "Our lab check was on faces of metals, clean and with atoms or small molecules. r²SCAN missed 19 measured shifts of the substrate's own top atoms by 0.07 eV on average, or 20% of their mean size (RPBE by 0.06 eV and PBEsol by 0.06 eV), and by 0.1 at most, and had the right sign in 15 of the 15 of 0.2 eV or more. It missed 34 binding energies by 0.20 eV on average, or 0.05% (RPBE by 0.26 eV and PBEsol by 0.27 eV), and by 0.7 at most. In a change of those from one species or surface to another it missed by 0.29 eV, or 23% of the changes' mean size. That met our own marks. It had no case like this one, with such a species on this sort of substrate, so these values' errors may be larger. A transition metal's own line in a compound is less sure: r²SCAN missed 6 measured shifts of Ti, Cr, Fe and Co between gases by 0.45 eV on average, or 18% (HSE06 by 0.30 eV). The scale of Mo is set in a metallic crystal, and carries over to other materials less well. On such scales r²SCAN's binding energies of gases were off from measurements by -0.1 to +0.1 eV for Sn, -1.2 to -0.3 eV for Ti, -1.1 to -0.3 eV for Cr, +0.3 to +0.4 eV for Fe and +0.2 to +0.9 eV for Co (at most 0.3%), and no other element was tested. A distance between such a line and another element's has that error too, and shifts between like compounds should be surer. On the molecules by which we chose the PAW files, r²SCAN's shifts differed on average from those of all-electron PySCF, whose whole core relaxes, by 0.17 eV for Mo (3%; 4 molecules; 0.04 eV in the final-state part alone), 0.09 eV for Cl (3%; 7 molecules; 0.03 eV in the final-state part alone), 0.03 eV for O (2%; 8 molecules; 0.05 eV in the final-state part alone) and 0.03 eV for Pt (2%; 3 molecules; 0.05 eV in the final-state part alone). In tests on Al, Cu or Ru, a line moved by 0.02 eV on average and 0.07 at most with the holes twice as far apart, at the same coverage (6 holes, in PBEsol); by 0.01 eV on average and 0.02 at most with a finer k-mesh (6 holes, in PBEsol); by 0.04 eV on average and 0.14 at most with a cutoff of 600 eV and exact projectors (6 holes, in r²SCAN). At the top of a tall species the holes' distance moved one by 0.11 eV. No thicker slab of a metal was tested. No shift of a surface species from a free molecule was checked against measurements, and such a one also has the error of the face's vacuum level. The lines are for this coverage, and include the field of the species in the other cells. In three PBEsol tests outside metals, a quarter of the coverage moved a line by 0.14 to 0.37 eV, or 14 to 27% of the species' change to the vacuum level. A line also depends on its structure: bonds 0.02 Å shorter moved one molecule's Hf 4f by 0.22 eV.", "doubts_on_the_structure": ["It counts as whole, but has 1 Mo–Cl bond stretched by over 18%, and so has gone part of the way to a reaction."], "substrate": {"about": "Its own lines are of a hole in a supercell of 64 atoms of the bulk crystal, at the slab's calculated lattice. The scales' crystals have lattices of their own, so even a pure metal's line can differ a little from the one that sets its scale.", "binding_energy_eV": {"Pt 4f7/2": {"r²SCAN": 71.06, "RPBE": 71.06, "PBEsol": 71.06}}, "clean_face's_work_function_eV": {"r²SCAN": 5.79, "RPBE": 5.53, "PBEsol": 5.84}, "work_function_with_the_species_in_r²SCAN_eV": 6.01}, "lines": [{"line": "Mo 3d5/2", "atom": "Mo1", "which_is": "Mo in MoO2Cl2, bonded to 2 O and 2 Cl, and to 2 Pt of the surface", "atoms_like_it_with_itself": 1, "bond_lengths_ang": {"O": [1.68, 1.77], "Cl": [2.37, 2.73], "surface Pt": [2.48, 3.0]}, "height_over_the_clean_face's_outermost_heavy_atom_ang": 2.3, "binding_energy_eV": {"r²SCAN": 229.83, "RPBE": 229.62, "PBEsol": 229.57}, "shifts": [{"from": "free MoO2Cl2's Mo bonded to 2 O and 2 Cl", "eV": {"r²SCAN": -4.0, "RPBE": -3.99, "PBEsol": -3.73}, "initial-state_part_in_r²SCAN_eV": -0.35, "final-state_part_in_r²SCAN_eV": -3.65}], "in_r²SCAN": {"bader_charge_without_and_with_the_hole_e": [2.21, 1.77], "species'_gain_of_bader_electrons_with_the_hole": 1.11, "correction_for_the_hole's_images_already_included_eV": 0.0}}, {"line": "Cl 2p3/2", "atom": "Cl2", "which_is": "Cl in MoO2Cl2, bonded to Mo, and to Pt of the surface", "atoms_like_it_with_itself": 1, "bond_lengths_ang": {"Mo": [2.73], "surface Pt": [2.34]}, "height_over_the_clean_face's_outermost_heavy_atom_ang": 2.4, "binding_energy_eV": {"r²SCAN": 197.43, "RPBE": 197.52, "PBEsol": 197.56}, "shifts": [{"from": "free MoO2Cl2's Cl bonded to Mo", "eV": {"r²SCAN": -3.33, "RPBE": -3.37, "PBEsol": -3.17}, "initial-state_part_in_r²SCAN_eV": -0.36, "final-state_part_in_r²SCAN_eV": -2.97}], "in_r²SCAN": {"bader_charge_without_and_with_the_hole_e": [-0.42, 0.03], "species'_gain_of_bader_electrons_with_the_hole": 0.66, "correction_for_the_hole's_images_already_included_eV": -0.01}}, {"line": "Cl 2p3/2", "atom": "Cl3", "which_is": "Cl in MoO2Cl2, bonded to Mo, and to Pt of the surface", "atoms_like_it_with_itself": 1, "bond_lengths_ang": {"Mo": [2.37], "surface Pt": [2.53]}, "height_over_the_clean_face's_outermost_heavy_atom_ang": 2.6, "binding_energy_eV": {"r²SCAN": 198.15, "RPBE": 198.21, "PBEsol": 198.24}, "shifts": [{"from": "free MoO2Cl2's Cl bonded to Mo", "eV": {"r²SCAN": -2.61, "RPBE": -2.68, "PBEsol": -2.49}, "initial-state_part_in_r²SCAN_eV": 0.27, "final-state_part_in_r²SCAN_eV": -2.88}], "in_r²SCAN": {"bader_charge_without_and_with_the_hole_e": [-0.43, 0.03], "species'_gain_of_bader_electrons_with_the_hole": 0.68, "correction_for_the_hole's_images_already_included_eV": -0.02}}, {"line": "O 1s", "atom": "O4", "which_is": "O in MoO2Cl2, bonded to Mo, and to Pt of the surface", "atoms_like_it_with_itself": 1, "bond_lengths_ang": {"Mo": [1.77], "surface Pt": [2.09]}, "height_over_the_clean_face's_outermost_heavy_atom_ang": 2.1, "binding_energy_eV": {"r²SCAN": 529.77, "RPBE": 529.83, "PBEsol": 530.0}, "shifts": [{"from": "free MoO2Cl2's O bonded to Mo", "eV": {"r²SCAN": -2.83, "RPBE": -2.89, "PBEsol": -2.63}, "initial-state_part_in_r²SCAN_eV": 0.23, "final-state_part_in_r²SCAN_eV": -3.06}], "in_r²SCAN": {"bader_charge_without_and_with_the_hole_e": [-0.82, -0.61], "species'_gain_of_bader_electrons_with_the_hole": 0.83, "correction_for_the_hole's_images_already_included_eV": 0.0}}, {"line": "O 1s", "atom": "O5", "which_is": "O in MoO2Cl2, bonded to Mo", "atoms_like_it_with_itself": 1, "bond_lengths_ang": {"Mo": [1.68]}, "height_over_the_clean_face's_outermost_heavy_atom_ang": 3.6, "binding_energy_eV": {"r²SCAN": 529.53, "RPBE": 529.57, "PBEsol": 529.69}, "shifts": [{"from": "free MoO2Cl2's O bonded to Mo", "eV": {"r²SCAN": -3.08, "RPBE": -3.14, "PBEsol": -2.94}, "initial-state_part_in_r²SCAN_eV": -0.18, "final-state_part_in_r²SCAN_eV": -2.9}], "in_r²SCAN": {"bader_charge_without_and_with_the_hole_e": [-0.74, -0.56], "species'_gain_of_bader_electrons_with_the_hole": 0.87, "correction_for_the_hole's_images_already_included_eV": -0.01}}, {"line": "Pt 4f7/2", "atom": "Pt6", "which_is": "surface Pt bonded to 9 Pt, and to Cl and Mo of the species", "atoms_like_it_with_itself": 1, "bond_lengths_ang": {"Pt": "2.74 to 2.93", "species Cl": [2.53], "species Mo": [3.0]}, "height_over_the_clean_face's_outermost_heavy_atom_ang": 0.1, "binding_energy_eV": {"r²SCAN": 70.95, "RPBE": 70.92, "PBEsol": 70.93}, "shifts": [{"from": "the substrate's own line", "eV": {"r²SCAN": -0.11, "RPBE": -0.14, "PBEsol": -0.14}, "initial-state_part_in_r²SCAN_eV": -0.24, "final-state_part_in_r²SCAN_eV": 0.13}], "in_r²SCAN": {"bader_charge_without_and_with_the_hole_e": [-0.03, 0.04], "correction_for_the_hole's_images_already_included_eV": 0.0}}, {"line": "Pt 4f7/2", "atom": "Pt7", "which_is": "surface Pt bonded to 9 Pt, and to Mo of the species", "atoms_like_it_with_itself": 1, "bond_lengths_ang": {"Pt": "2.72 to 2.93", "species Mo": [2.48]}, "height_over_the_clean_face's_outermost_heavy_atom_ang": 0.1, "binding_energy_eV": {"r²SCAN": 71.53, "RPBE": 71.44, "PBEsol": 71.41}, "shifts": [{"from": "the substrate's own line", "eV": {"r²SCAN": 0.46, "RPBE": 0.38, "PBEsol": 0.35}, "initial-state_part_in_r²SCAN_eV": 0.06, "final-state_part_in_r²SCAN_eV": 0.4}], "in_r²SCAN": {"bader_charge_without_and_with_the_hole_e": [-0.26, -0.19], "correction_for_the_hole's_images_already_included_eV": 0.0}}, {"line": "Pt 4f7/2", "atom": "Pt8", "which_is": "surface Pt bonded to 9 Pt, and to O of the species", "atoms_like_it_with_itself": 1, "bond_lengths_ang": {"Pt": "2.73 to 2.91", "species O": [2.09]}, "height_over_the_clean_face's_outermost_heavy_atom_ang": 0.1, "binding_energy_eV": {"r²SCAN": 71.23, "RPBE": 71.18, "PBEsol": 71.18}, "shifts": [{"from": "the substrate's own line", "eV": {"r²SCAN": 0.17, "RPBE": 0.12, "PBEsol": 0.12}, "initial-state_part_in_r²SCAN_eV": 0.13, "final-state_part_in_r²SCAN_eV": 0.04}], "in_r²SCAN": {"bader_charge_without_and_with_the_hole_e": [0.16, 0.18], "correction_for_the_hole's_images_already_included_eV": 0.0}}, {"line": "Pt 4f7/2", "atom": "Pt9", "which_is": "surface Pt bonded to 9 Pt, and to Cl of the species", "atoms_like_it_with_itself": 1, "bond_lengths_ang": {"Pt": "2.76 to 2.85", "species Cl": [2.34]}, "height_over_the_clean_face's_outermost_heavy_atom_ang": 0.1, "binding_energy_eV": {"r²SCAN": 71.28, "RPBE": 71.22, "PBEsol": 71.22}, "shifts": [{"from": "the substrate's own line", "eV": {"r²SCAN": 0.22, "RPBE": 0.16, "PBEsol": 0.16}, "initial-state_part_in_r²SCAN_eV": 0.09, "final-state_part_in_r²SCAN_eV": 0.13}], "in_r²SCAN": {"bader_charge_without_and_with_the_hole_e": [0.11, 0.13], "correction_for_the_hole's_images_already_included_eV": 0.0}}], "agreement_of_the_functionals": {"shifts_whose_sign_they_agree_on": 9, "shifts_whose_sign_they_disagree_on": 0, "their_mean_span": "0.15 eV, or 8% of the shifts' mean size"}, "clean_face's_top_atoms'_binding_energies_in_r²SCAN_eV": ["Pt bonded to 9 Pt, 0.0 Å deep: 70.72", "Pt bonded to 12 Pt, 2.3 Å deep: 71.01"], "structure": {"about": "In Å, with z along the outward normal. The atoms with lines are numbered, and the rest of the species and the slab's nearest atoms follow.", "cell_ang": [[11.102, 0.0, 0.0], [-5.551, 9.615, 0.0], [0.0, 0.0, 21.0]], "atoms": ["Mo1 0.00 0.00 0.00", "Cl2 -2.45 -1.20 0.07", "Cl3 -1.44 1.86 0.26", "O4 1.44 1.01 -0.20", "O5 0.33 -1.02 1.29", "Pt6 -1.38 1.44 -2.23", "Pt7 0.08 -1.09 -2.22", "Pt8 1.53 1.42 -2.25", "Pt9 -2.76 -1.05 -2.24", "Pt 1.45 -3.44 -2.31", "Pt 4.26 1.39 -2.31", "Pt 2.85 3.81 -2.31", "Pt 2.80 2.16 -4.56", "Pt -2.74 3.83 -2.33", "Pt -5.52 -1.03 -2.32", "Pt -4.12 -3.44 -2.33", "Pt -4.14 1.41 -2.33", "Pt -1.32 -3.47 -2.33", "Pt -4.09 -0.24 -4.56", "Pt 2.87 -1.05 -2.33", "Pt 0.06 3.83 -2.33", "Pt -2.71 2.17 -4.59", "Pt 0.05 -2.61 -4.58", "Pt -1.33 -0.22 -4.53", "Pt 0.05 2.16 -4.55", "Pt -2.72 -2.63 -4.58", "Pt 1.43 -0.23 -4.57"]}, "run_times": ["the ground state of a slab in VASP, in PBEsol and then RPBE and then r²SCAN (69 atoms): 2,036 s on 16 vCPUs (AMD EPYC).", "a core hole of a slab in VASP, in PBEsol and then RPBE and then r²SCAN, 9 runs (69 atoms): 1,347 to 3,123 s each on 16 vCPUs (AMD EPYC, Intel Xeon)."]}